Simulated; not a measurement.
{"film": "amorphous In–Sn–Zn oxide (In:Sn:Zn = 3:1:2)", "atoms_in_a_cell": {"In": 30, "Sn": 10, "Zn": 20, "O": 85}, "method": "Plane-wave PAW calculations in our DFT code, on periodic amorphous cells of 52 to 72 metal atoms, which a learned potential quenched and r²SCAN relaxed. The other methods are single points there, and the nuclei are at rest. DD-PBE0 has 1/ε∞ of exact exchange, and HISS is a double range-separated hybrid. DD-RSH-CAM has Thomas and Fermi's range here, counting any filled outer d shells, which isn't fitted to ε(q) as the published method's is. In the gaps that share is 0.251 and that range 1.28 Å⁻¹, while for ε∞ DD-PBE0's share is 1.11 over r²SCAN's ε∞ of the cell. The structures are from the one k-point (¼, ¼, ¼), and the levels and masses from a 2×2×2 mesh that includes Γ. Permittivities are by perturbation theory, with the field on a shifted 2×2×2 mesh in r²SCAN, and at that one k-point in DD-PBE0, which lowered a hybrid's ε∞ by 1% in a cell of InGaZnO₄. The middle of the smooth cutoff is at 540 eV, or 510 in the hybrids and 570 in TASK, and the ageing's trials were at 330.", "film's_making": "The film is modelled by 6 cubic and periodic cells of 145 atoms, with no surface and no hydrogen of their own. They're fully oxidised (In at +3, Sn at +4, Zn at +2), so no cation dopes them, and they have no carriers. A learned potential cooled each from a melt, at 30 K/ps from 1,900 to 700 K, at no pressure. Its cations began mixed at random, and cells so small can't show whether they would separate. r²SCAN relaxed the cells to zero pressure, though a cube keeps a shear stress, mostly of 1 to 2 GPa, and aged them: it put a vacancy (neutral, and +2) or a proton at each O, or a hydride beside each metal atom, relaxed, undid that and relaxed again, and kept forms that were over 0.04 eV lower with no O–O or metal–metal bond. A wider search can still find lower ones. A sputtered or ALD film isn't made so, and its structure may differ.", "definitions": "The gap is from the highest filled level to the lowest empty one. The former is a localised tail state, so it isn't a Tauc gap. An edge's zero is the electrostatic potential within 0.5 Å of the O nuclei, less the free atom's, as a mean. It depends on the PAW datasets, so only changes between films in one method mean anything. Those aren't band offsets, since the zero moves with O's neighbours, as a core level does. The mass is the mean of three at the conduction band's minimum, with no carriers. The ions' part is harmonic and at fixed strain, and one soft mode can raise it greatly, so a film's is its cells' median. A metal atom is bonded to each O within 2.65 Å for In, 2.6 Å for Sn and 2.5 Å for Zn. The number of atoms that a state is spread over is the inverse of the sum of their shares' squares. Bragg strength is the mean of the three largest |⟨exp(ik·r)⟩|², and crystal-like atoms are counted by Steinhardt's q₆, each for the more ordered of the cations and the anions. A cell that passed 0.35 or 25% was dropped.", "known_errors": "The following tests are of the same methods in amorphous In–Ga–Zn oxides, and not in this film. In one cell of InGaZnO₄, Γ alone gave gaps within 0.05 eV (1.1%) of this mesh's in r²SCAN, TASK, HSE06, PBE0, DD-RSH-CAM and G₀W₀, and finer meshes raised r²SCAN's ε∞ by 0.4%. G₀W₀'s gap there, at Γ, was 21% wider from HSE06 than from r²SCAN. Before any ageing, eight cells of InGaZnO₄ that were three times as large had mean gaps at Γ 11 ± 4% narrower in r²SCAN and 7 ± 2% in HSE06 than eight of 168 atoms (with standard errors). So the gap isn't converged in size, probably since a larger cell holds a deeper tail state. In r²SCAN those cells were 1.3 ± 0.8% denser, and their mean bonds 0.1 to 0.2% longer. For ten cells drawn at random across the films, r²SCAN in VASP (at 600 eV, with its own PAW datasets) gave gaps at Γ 1.2 to 2.7% narrower than our DFT code's, and pressures of 0.8 to 1.1 GPa, which our DFT code's stiffnesses turn into 0.8 to 1.2% more volume. With harder datasets, at 750 eV and Γ alone, one of them had −0.6 GPa.", "lab_check": "Measured amorphous oxides with Sn, Si or Mg were compared with the nearest of our films, or with a mean of two. Films with W, Al, Hf or any other added cation weren't checked, nor were any masses, edges or permittivities. Four densities, of In–Si and In–Sn oxides, were 7.2% off in r²SCAN (root mean square), and their changes by 60% of the measured ones, which misses our bars of 5 and 50%. In–Si's three were 5 to 9% too high and In–Sn's 4% too low, but they were measured in different ways. With no bar set, ours were 16 and 21% denser than an ALD Sn–Zn oxide and SnO₂ from solution. The peaks of nine In–O, Sn–O and Zn–O bond lengths were 0.8% off (root mean square), within our bar of 2%. Against six measured gaps of oxides with Sn or Mg, HSE06's were 17 to 45% too narrow (31% on average), which misses our bar of 15%, r²SCAN's 63% and TASK's 36%, while DD-RSH-CAM's were on average 18% too wide. HISS's and DD-PBE0's were 12 and 15% off, either way (root mean squares). No method gave the changes from film to film better than guessing none, though the papers' ways of reading a gap differ by about as much as their films do. A measured gap is an extrapolated onset, which leaves out the tail states that set these.", "cell": 5, "structure_in_r²SCAN": {"cube's_side_Å": 12.2868, "positions_Å": ["In 6.228 0.114 4.217", "In 7.216 10.283 6.484", "In 4.078 5.913 4.608", "In 5.921 6.004 9.470", "In 4.576 12.273 10.554", "In 0.664 9.963 6.699", "In 6.856 7.067 6.379", "In 0.453 8.212 11.869", "In 4.022 11.709 6.660", "In 8.373 4.598 12.002", "In 9.447 5.640 8.298", "In 2.204 11.295 0.513", "In 3.790 8.321 10.694", "In 7.901 9.918 2.892", "In 0.610 3.894 7.890", "In 9.254 11.894 8.734", "In 0.857 3.579 4.747", "In 9.350 0.808 2.441", "In 11.340 4.672 11.021", "In 10.018 8.482 6.958", "In 10.171 11.287 5.239", "In 4.072 8.581 7.314", "In 6.893 7.956 0.191", "In 3.850 2.366 4.310", "In 8.363 11.058 12.001", "In 2.325 5.079 11.091", "In 10.758 7.880 3.893", "In 1.749 12.142 4.447", "In 6.960 6.609 3.086", "In 9.512 4.950 5.007", "Sn 10.679 3.991 2.441", "Sn 3.555 7.678 1.461", "Sn 9.811 8.025 10.545", "Sn 6.766 3.157 2.839", "Sn 6.486 9.639 9.661", "Sn 0.309 0.683 7.437", "Sn 3.382 5.378 7.801", "Sn 1.331 9.170 3.203", "Sn 6.778 3.931 6.381", "Sn 1.383 1.569 10.861", "Zn 9.756 6.805 1.391", "Zn 10.327 2.198 5.801", "Zn 4.238 4.520 1.751", "Zn 0.957 6.878 5.957", "Zn 10.449 1.640 11.956", "Zn 4.817 9.265 4.138", "Zn 5.240 10.676 1.158", "Zn 11.037 10.099 1.139", "Zn 1.181 6.036 2.601", "Zn 0.773 2.214 1.933", "Zn 0.733 7.426 9.054", "Zn 7.028 2.854 9.572", "Zn 9.910 2.522 8.996", "Zn 2.065 10.486 9.364", "Zn 11.809 11.128 10.495", "Zn 3.296 2.001 8.372", "Zn 3.714 1.811 0.866", "Zn 7.129 1.664 12.267", "Zn 6.487 0.863 7.945", "Zn 4.709 3.290 10.907", "O 1.680 11.093 2.510", "O 8.110 11.088 4.569", "O 8.839 3.495 6.487", "O 0.259 10.336 12.213", "O 5.888 7.768 10.669", "O 6.082 2.754 4.805", "O 0.486 6.178 11.380", "O 5.116 5.274 6.515", "O 2.204 0.511 6.551", "O 0.839 3.519 11.132", "O 8.107 8.988 10.945", "O 8.707 3.752 3.139", "O 1.796 1.274 0.618", "O 3.582 3.796 0.143", "O 9.507 10.626 7.118", "O 10.042 0.860 4.390", "O 9.582 5.985 10.561", "O 3.180 5.972 2.576", "O 8.206 1.437 8.991", "O 7.261 1.153 2.736", "O 6.077 2.824 7.851", "O 1.606 5.628 8.896", "O 10.378 5.980 3.174", "O 0.647 7.327 4.056", "O 11.659 9.363 2.759", "O 7.346 5.567 7.894", "O 10.324 4.906 0.691", "O 1.840 8.674 10.187", "O 10.974 4.241 8.798", "O 9.848 10.994 10.507", "O 3.314 1.933 10.389", "O 7.109 3.351 0.858", "O 6.259 12.226 6.266", "O 6.440 11.178 11.049", "O 3.289 8.648 3.203", "O 4.054 0.331 4.590", "O 0.277 11.192 8.557", "O 11.005 9.322 5.333", "O 4.700 2.539 2.387", "O 7.900 6.315 0.926", "O 2.990 6.877 6.293", "O 8.154 8.541 5.829", "O 8.766 0.793 0.289", "O 3.724 9.465 0.382", "O 1.622 1.819 3.698", "O 9.462 11.021 1.789", "O 9.171 7.756 8.658", "O 6.249 8.507 7.911", "O 9.736 3.151 10.950", "O 2.290 11.826 10.726", "O 12.171 11.794 5.792", "O 4.170 4.732 9.687", "O 1.785 10.061 4.951", "O 2.954 4.147 4.582", "O 5.735 4.933 2.964", "O 5.794 10.620 3.110", "O 7.255 11.057 8.473", "O 11.610 8.522 10.016", "O 11.852 0.756 11.043", "O 7.090 9.886 0.967", "O 4.976 9.915 5.962", "O 8.642 7.984 2.998", "O 4.487 10.020 9.632", "O 11.006 3.579 4.402", "O 10.593 1.045 7.860", "O 5.907 1.758 10.870", "O 10.061 6.386 6.398", "O 10.979 2.088 1.652", "O 2.667 10.090 7.558", "O 4.252 12.220 0.455", "O 7.472 5.485 5.049", "O 4.540 0.455 8.433", "O 6.892 4.515 10.534", "O 5.587 7.437 4.618", "O 0.571 5.060 6.155", "O 0.124 8.055 7.298", "O 3.447 6.688 11.969", "O 2.747 3.543 7.404", "O 1.090 1.904 8.841", "O 10.471 8.212 0.241", "O 5.561 7.610 1.741", "O 12.273 2.408 6.384", "O 4.112 7.078 8.757", "O 1.425 7.846 1.470", "O 0.480 4.214 2.465"], "greatest_shear_stress_from_being_held_cubic_GPa": 1.1}, "network_in_r²SCAN": {"percent_of_atoms_by_their_number_of_bonds": {"In": {"5": 37, "6": 57, "7": 7}, "Sn": {"5": 10, "6": 90}, "Zn": {"3": 5, "4": 75, "5": 20}, "O": {"3": 32, "4": 68}}, "bonds'_quartiles_Å": {"In–O": [2.11, 2.177, 2.25], "Sn–O": [2.026, 2.073, 2.115], "Zn–O": [1.953, 1.999, 2.06]}, "percent_of_linked_polyhedra_that_share": {"a corner": 73, "an edge": 26, "a face": 1}, "radius_of_a_cell's_widest_void_to_the_nuclei_Å": 2.5, "Bragg_strength": 0.19, "percent_of_crystal-like_atoms": 3, "mean_Bader_charges_e": {"In": 1.94, "Sn": 2.53, "Zn": 1.31, "O": -1.29}}, "edge_states_in_HSE06": {"highest_filled": {"atoms_that_it_is_spread_over": 4, "percent_on": {"In": 2, "Sn": 0, "Zn": 6, "O": 91}}, "lowest_empty": {"atoms_that_it_is_spread_over": 132, "percent_on": {"In": 28, "Sn": 7, "Zn": 13, "O": 51}}}, "warnings_on_these_values": ["permittivities: soft_polar_mode", "DD-PBE0's ε∞: coarse_field_mesh"], "values": {"gap, in eV": {"r²SCAN": 1.1, "TASK": 1.97, "HSE06": 2.13, "HISS": 3.08, "DD-PBE0": 2.83, "DD-RSH-CAM": 3.6}, "valence edge against a reference at the O atoms, in eV": {"r²SCAN": -10.27, "TASK": -10.79, "HSE06": -11.06, "HISS": -12.11, "DD-PBE0": -11.48, "DD-RSH-CAM": -12.27}, "conduction edge against a reference at the O atoms, in eV": {"r²SCAN": -9.18, "TASK": -8.82, "HSE06": -8.93, "HISS": -9.03, "DD-PBE0": -8.64, "DD-RSH-CAM": -8.67}, "electron's effective mass, in m₀": {"r²SCAN": 0.201, "TASK": 0.253, "HSE06": 0.227}, "optical permittivity ε∞": {"r²SCAN": 4.44, "DD-PBE0": 3.96}, "ions' part of the static permittivity": {"r²SCAN": 10.6}, "density, in g/cm³": {"r²SCAN": 6.53}, "mean In–O bond, in Å": {"r²SCAN": 2.193}, "mean Sn–O bond, in Å": {"r²SCAN": 2.081}, "mean Zn–O bond, in Å": {"r²SCAN": 2.017}, "mean number of bonds of In": {"r²SCAN": 5.7}, "mean number of bonds of Sn": {"r²SCAN": 5.9}, "mean number of bonds of Zn": {"r²SCAN": 4.15}, "mean number of bonds of O": {"r²SCAN": 3.68}}, "ageing_in_r²SCAN": {"trials": 579, "distinct_lower_forms_found,_summed_over_their_rounds": 1, "lower_forms_taken": 1, "each_cell's_fall_in_energy_eV": [0.05], "like_trials_afterwards_at_random_sites": 24, "falls_of_over_0.04_eV_in_those": []}, "note_on_the_runs": "A run of the ageing, or of its test, holds up to about 50 relaxations, of which only the longest gives the steps and atoms below. A figure in a warning there is one run's.", "run_times": ["anneals by molecular dynamics, and relaxations with a learned potential, and not DFT, 3 runs (145 atoms): 66 to 421 s each on one shared H100.", "r²SCAN relaxation of the atoms and the volume, in our DFT code, 2 runs (145 atoms): 25 to 33 s each on 16 vCPUs (AMD EPYC).", "rough r²SCAN relaxations that age the cell, in our DFT code, 193 runs (144 to 146 atoms): 162 to 2,976 s each on 8 vCPUs (AMD EPYC, Intel Xeon).", "r²SCAN relaxations of the ageing's lower forms, in our DFT code (145 atoms): 60 s on 16 vCPUs (Intel Xeon).", "permittivities by perturbation theory, in r²SCAN and then DD-PBE0, in our DFT code (145 atoms): 63 s on one H100.", "single points in r²SCAN, TASK, HSE06, HISS, DD-PBE0, DD-RSH-CAM, with the search for lower states, in our DFT code (145 atoms): 164 s on one H100.", "effective masses by perturbation theory, in r²SCAN, TASK and HSE06, in our DFT code (145 atoms): 25 s on one H100.", "r²SCAN relaxations that test the cell's ageing, in our DFT code (146 atoms): 3,251 s on 16 vCPUs (Intel Xeon)."]}